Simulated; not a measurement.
{"material": "Pt₃Pb on ZnO(000-1)", "family": "contacts to zinc oxide and gallium oxide", "design": {"semiconductor": "ZnO", "face": "(000-1)", "contact": "Pt3Pb"}, "name": "Pt₃Pb on ZnO(000-1)", "semiconductor": "ZnO", "semiconductor_face": "(000-1)", "contact": "Pt3Pb", "contact_structure": "relaxed from COD 1523554", "contact_space_group": "Pm-3m", "spin": "none, so any magnetic order is left out", "terminating_element": null, "segregated_element": null, "method": "Periodic cells of alternating semiconductor and contact, each with two interfaces and its own orientation of the contact, which takes the strain. The learned potential PET-MAD chose each cell's endings and arrangement. Our DFT code then relaxed all but the semiconductor's middle in r²SCAN (PAW, 480 eV). A barrier joins r²SCAN's Fermi level to the bulk's HSE06 band edges through the electrostatic potential in that middle, with spin–orbit coupling in the valence edge. It is the named face's, and the interface energy is the mean of that face's and the opposite one's. The interface energy is against the bulk semiconductor and the strained contact, whose strain energy is the learned potential's, at the chemical potentials given, which are in the middle of any range that is left free, and against the pure element for any added atoms. That with no reservoir has each cell at the potentials that favour it least, of those that the two crystals allow. A relaxation has settled once its forces are under 0.12 eV/Å and the next step promises under 0.03 eV, or once they are under 0.35 eV/Å and two steps have gained under 0.03 eV.", "check_against_measurements": {"summary": "This method failed its comparison with measurements on such contacts. Against published electron barriers of 28 contacts on ZnO and β-Ga₂O₃, it was 0.57 eV off (root mean square), and 0.28 eV too low on average. The difference between two contacts was 0.75 eV off, which is worse than the 0.25 eV of predicting none, as it makes barriers vary with the metal far more than measured ones do. Compounds and interface energies are unchecked. That comparison came before the search was made to favour stoichiometric faces, and a rerun of most of its cases was still worse than predicting none. The calculated gaps of ZnO and β-Ga₂O₃ are only 2.50 and 4.19 eV, against a measured 3.35 (as quoted in Allen's thesis, University of Canterbury, 2008) and 4.88 (as quoted by Mock et al., Physical Review B 96, 245205, 2017), so hole barriers are probably too low. So these values are this method's, and aren't known to be a real contact's.", "properties": {}}, "notes": ["on this polar face the barrier is rough, as the potential's slope in the semiconductor's middle is followed in a straight line to the face", "every interface is clean and at 0 K; the search lets the outer 3 to 4 Å of each crystal mix, which for a reactive metal can take up most or all of the contact, as that may be only 11 Å thick", "the search is short and can miss the lowest arrangement, and the barriers have no image lowering or band bending", "the k-mesh is shifted to leave out the zone's centre, so states at a band's very edge aren't sampled; a negative barrier means that the Fermi level lies in the band, and its size is rough", "VASP supplied the band edges' small steps from the k-mesh to the true extrema, and the spin–orbit shift", "in choosing the cells, any more or less O than a stoichiometric face has was priced at whichever end of the semiconductor's range of chemical potentials favours it least", "the search could add or remove outer atoms, so the element that meets the contact needn't be the one that usually ends this face"], "electron_barrier_eV": 0.97, "hole_barrier_eV": 1.53, "hse06_band_gap_eV": 2.5, "interface_energy_J_per_m2": 0.75, "interface_energy_with_no_reservoir_J_per_m2": 0.89, "values_are": "means over the cells", "cells_without_a_result": 0, "barrier_standard_error_eV": 0.3, "barrier_standard_error_is": "from these cells' scatter", "chemical_potentials_against_the_elements_eV": {"Zn": -1.64, "O": -1.64, "Pt": -0.08, "Pb": -0.24}, "cells": [{"contact_face": "(111)", "contact_strains_percent": [-3.1, -3.1], "area_angstrom2": 27.3, "formula": "O27Pb8Pt16Zn27", "electron_barrier_eV": 0.67, "hole_barrier_eV": 1.83, "interface_energy_J_per_m2": 0.7, "rough_electron_barrier_at_the_opposite_face_eV": 0.26, "k_mesh": [6, 6, 1], "largest_force_eV_per_angstrom": 0.1, "relaxation_settled": true, "thickest_mixed_layer_angstrom": 0.0, "contact_atoms": 24, "contact_atoms_over_3.6_angstrom_from_the_semiconductors": 18, "structure_from_the_learned_potential": {"lattice_angstrom": [[4.858, 2.805, 0.0], [-4.858, 2.805, 0.0], [2.904, -1.337, 40.421]], "species": ["Pb", "Pt", "Pt", "Pt", "Pt", "Pt", "Pt", "Pb", "Zn", "Zn", "O", "O", "O", "Zn", "Zn", "Zn", "Zn", "O", "O", "O", "Zn", "Zn", "Zn", "O", "O", "O", "Zn", "Zn", "Zn", "O", "O", "O", "Zn", "Zn", "Zn", "O", "O", "O", "Zn", "Zn", "Zn", "O", "O", "O", "Zn", "Zn", "Zn", "O", "O", "O", "Zn", "Zn", "Zn", "O", "O", "O", "Zn", "Zn", "Zn", "O", "O", "O", "Pb", "Pb", "Pb", "Pt", "Pt", "Pb", "Pt", "Pt", "Pt", "Pb", "Pt", "Pt", "Pt", "Pb", "Pt", "Pt"], "cartesian_positions_angstrom": [[-1.606, 2.81, -15.611], [0.825, 1.401, -15.779], [0.817, 4.212, -15.774], [3.257, 2.816, -15.78], [-2.396, 4.245, -13.212], [0.037, 2.777, -13.21], [2.409, 4.21, -13.213], [0.016, 5.613, -13.272], [-1.615, 2.814, -11.0], [1.625, 2.814, -10.954], [0.004, 3.706, -10.116], [-3.194, 3.773, -10.114], [3.204, 3.775, -10.113], [-4.854, 2.817, -10.258], [1.674, 0.97, -8.121], [-0.0, 3.686, -8.124], [-1.67, 0.971, -8.121], [0.002, 0.006, -7.592], [1.62, 2.811, -7.476], [-1.618, 2.81, -7.474], [-1.619, 2.808, -5.493], [0.0, 0.003, -5.578], [1.619, 2.808, -5.495], [1.608, 0.932, -4.914], [-1.608, 0.931, -4.914], [0.001, 3.757, -4.913], [1.619, 0.935, -2.929], [-1.619, 0.935, -2.929], [0.0, 3.74, -2.929], [-1.619, 2.805, -2.296], [0.0, 0.0, -2.296], [1.619, 2.805, -2.296], [-1.619, 2.805, -0.316], [0.0, 0.0, -0.316], [1.619, 2.805, -0.316], [1.619, 0.935, 0.316], [-1.619, 0.935, 0.316], [0.0, 3.74, 0.316], [1.619, 0.935, 2.296], [-1.619, 0.935, 2.296], [0.0, 3.74, 2.296], [-1.619, 2.805, 2.929], [0.0, 0.0, 2.929], [1.619, 2.805, 2.929], [-1.623, 2.801, 4.907], [-0.006, -0.0, 4.906], [1.618, 2.804, 4.908], [1.616, 0.934, 5.528], [-1.622, 0.935, 5.536], [-0.003, 3.74, 5.529], [-3.245, 3.733, 7.505], [3.235, 3.74, 7.52], [-0.007, 3.739, 7.506], [1.615, 2.798, 8.126], [-1.627, 2.806, 8.135], [-0.004, 0.001, 8.138], [1.553, 2.821, 10.102], [-1.574, 2.85, 10.12], [0.004, 5.541, 10.12], [3.22, 3.752, 10.693], [-0.0, 3.734, 10.771], [-3.24, 3.724, 10.758], [3.257, 3.633, 12.949], [1.436, 1.184, 13.023], [-0.268, 4.198, 14.978], [-2.412, 2.304, 15.042], [3.763, 2.818, 17.311], [1.323, 1.435, 16.929], [1.332, 4.21, 17.413], [-1.082, 2.815, 17.416], [2.901, 1.472, 19.735], [-1.931, 1.462, 19.85], [0.503, 0.088, 19.735], [0.503, 2.858, 19.764], [-0.31, 1.477, 22.243], [-0.324, 4.284, 22.16], [2.102, 2.868, 22.246], [-2.757, 2.887, 22.241]]}, "structure_relaxed_in_r2scan": {"lattice_angstrom": [[4.858, 2.805, 0.0], [-4.858, 2.805, 0.0], [2.857, -1.339, 40.438]], "species": ["Pb", "Pt", "Pt", "Pt", "Pt", "Pt", "Pt", "Pb", "Zn", "Zn", "O", "O", "O", "Zn", "Zn", "Zn", "Zn", "O", "O", "O", "Zn", "Zn", "Zn", "O", "O", "O", "Zn", "Zn", "Zn", "O", "O", "O", "Zn", "Zn", "Zn", "O", "O", "O", "Zn", "Zn", "Zn", "O", "O", "O", "Zn", "Zn", "Zn", "O", "O", "O", "Zn", "Zn", "Zn", "O", "O", "O", "Zn", "Zn", "Zn", "O", "O", "O", "Pb", "Pb", "Pb", "Pt", "Pt", "Pb", "Pt", "Pt", "Pt", "Pb", "Pt", "Pt", "Pt", "Pb", "Pt", "Pt"], "cartesian_positions_angstrom": [[-1.601, 2.809, -15.61], [0.837, 1.407, -15.822], [0.825, 4.202, -15.822], [3.258, 2.816, -15.83], [-2.398, 4.241, -13.196], [0.01, 2.765, -13.19], [2.386, 4.226, -13.195], [-0.001, 5.613, -13.351], [-1.62, 2.81, -11.032], [1.622, 2.81, -10.971], [0.0, 3.7, -10.108], [-3.197, 3.767, -10.106], [3.202, 3.769, -10.107], [-4.857, 2.81, -10.279], [1.678, 0.971, -8.136], [0.001, 3.68, -8.137], [-1.673, 0.973, -8.136], [0.002, 0.004, -7.586], [1.621, 2.81, -7.463], [-1.617, 2.81, -7.461], [-1.618, 2.807, -5.496], [0.001, 0.002, -5.589], [1.62, 2.808, -5.498], [1.606, 0.93, -4.904], [-1.605, 0.929, -4.904], [0.001, 3.759, -4.904], [1.619, 0.935, -2.929], [-1.619, 0.935, -2.929], [0.0, 3.74, -2.929], [-1.619, 2.805, -2.296], [0.0, 0.0, -2.296], [1.619, 2.805, -2.296], [-1.619, 2.805, -0.316], [0.0, 0.0, -0.316], [1.619, 2.805, -0.316], [1.619, 0.935, 0.316], [-1.619, 0.935, 0.316], [0.0, 3.74, 0.316], [1.619, 0.935, 2.296], [-1.619, 0.935, 2.296], [0.0, 3.74, 2.296], [-1.619, 2.805, 2.929], [0.0, 0.0, 2.929], [1.619, 2.805, 2.929], [-1.622, 2.804, 4.911], [-0.006, 0.001, 4.911], [1.617, 2.808, 4.912], [1.616, 0.936, 5.525], [-1.623, 0.937, 5.538], [-0.004, 3.741, 5.534], [-3.245, 3.739, 7.506], [3.233, 3.748, 7.525], [-0.01, 3.744, 7.518], [1.614, 2.801, 8.127], [-1.632, 2.813, 8.139], [-0.004, 0.009, 8.138], [1.551, 2.83, 10.104], [-1.585, 2.86, 10.132], [-0.003, 5.56, 10.122], [3.214, 3.764, 10.694], [-0.005, 3.748, 10.751], [-3.248, 3.738, 10.777], [3.254, 3.61, 12.956], [1.394, 1.223, 13.034], [-0.194, 4.095, 14.936], [-2.434, 2.38, 14.999], [3.809, 2.755, 17.219], [1.35, 1.408, 17.132], [1.376, 4.187, 17.345], [-1.064, 2.776, 17.349], [2.908, 1.484, 19.733], [-1.922, 1.473, 19.814], [0.501, 0.09, 19.73], [0.508, 2.877, 19.728], [-0.315, 1.473, 22.228], [-0.331, 4.276, 22.165], [2.093, 2.86, 22.221], [-2.765, 2.881, 22.224]]}}, {"contact_face": "(100)", "contact_strains_percent": [-3.1, -6.8], "area_angstrom2": 45.4, "formula": "O45Pb12Pt29Zn45", "electron_barrier_eV": 1.26, "hole_barrier_eV": 1.24, "interface_energy_J_per_m2": 0.8, "rough_electron_barrier_at_the_opposite_face_eV": -0.38, "k_mesh": [6, 4, 1], "largest_force_eV_per_angstrom": 0.079, "relaxation_settled": true, "thickest_mixed_layer_angstrom": 0.0, "contact_atoms": 41, "contact_atoms_over_3.6_angstrom_from_the_semiconductors": 30, "structure_from_the_learned_potential": {"lattice_angstrom": [[4.858, 2.805, 0.0], [-6.478, 5.61, 0.0], [2.075, -0.106, 40.081]], "species": ["Pt", "Pt", "Pt", "Pt", "Pt", "Pt", "Pt", "Pt", "Pb", "Pb", "Pb", "Zn", "Zn", "O", "O", "O", "Zn", "Zn", "O", "O", "Zn", "Zn", "Zn", "Zn", "Zn", "O", "O", "O", "O", "O", "Zn", "Zn", "Zn", "Zn", "Zn", "Zn", "O", "O", "O", "O", "O", "Zn", "Zn", "Zn", "Zn", "Zn", "O", "O", "O", "O", "O", "Zn", "Zn", "Zn", "Zn", "Zn", "O", "O", "O", "O", "O", "Zn", "Zn", "Zn", "Zn", "Zn", "O", "O", "O", "O", "O", "Zn", "Zn", "Zn", "Zn", "Zn", "O", "O", "O", "O", "O", "Zn", "Zn", "Zn", "Zn", "Zn", "O", "O", "O", "O", "O", "Zn", "Zn", "Zn", "Zn", "Zn", "O", "O", "O", "O", "O", "Pb", "Pb", "Pb", "Pt", "Pt", "Pt", "Pt", "Pt", "Pt", "Pt", "Pt", "Pt", "Pt", "Pb", "Pt", "Pb", "Pt", "Pb", "Pt", "Pt", "Pt", "Pt", "Pt", "Pt", "Pt", "Pb", "Pt", "Pb", "Pt", "Pb"], "cartesian_positions_angstrom": [[-1.586, 5.641, -15.734], [-4.014, 4.237, -15.742], [1.105, 0.954, -15.487], [-0.244, 3.308, -15.488], [2.22, 4.726, -15.476], [3.569, 2.377, -15.471], [-3.336, 5.838, -13.607], [0.16, 5.44, -13.608], [1.647, 2.832, -13.404], [-1.947, 3.486, -13.186], [-1.221, 7.801, -13.181], [0.022, 5.604, -11.038], [-3.244, 5.644, -11.037], [3.253, 3.758, -10.067], [-3.292, 3.796, -10.156], [-1.607, 6.483, -10.158], [-1.637, 2.856, -10.473], [4.884, 2.778, -10.467], [0.018, 3.788, -10.091], [-4.818, 6.551, -10.09], [1.619, 2.814, -10.563], [-3.284, 3.777, -8.17], [-1.615, 6.495, -8.171], [0.006, 3.783, -8.084], [-4.822, 6.537, -8.084], [-1.638, 2.837, -7.547], [4.871, 2.782, -7.548], [1.612, 2.807, -7.51], [-3.221, 5.611, -7.493], [0.005, 5.634, -7.493], [3.242, 3.748, -8.024], [-3.231, 5.609, -5.507], [-1.626, 2.818, -5.534], [0.001, 5.621, -5.508], [0.005, -0.008, -5.534], [1.614, 2.805, -5.503], [1.617, 0.934, -4.923], [-3.236, 3.742, -4.911], [-1.619, 6.552, -4.912], [3.245, 3.747, -4.936], [-0.005, 3.744, -4.923], [1.619, 0.935, -2.929], [-3.239, 3.74, -2.929], [-1.619, 6.545, -2.929], [3.239, 3.74, -2.929], [0.0, 3.74, -2.929], [-3.239, 5.61, -2.296], [-1.619, 2.805, -2.296], [0.0, 5.61, -2.296], [0.0, 0.0, -2.296], [1.619, 2.805, -2.296], [-3.239, 5.61, -0.316], [-1.619, 2.805, -0.316], [0.0, 5.61, -0.316], [0.0, 0.0, -0.316], [1.619, 2.805, -0.316], [1.619, 0.935, 0.316], [-3.239, 3.74, 0.316], [-1.619, 6.545, 0.316], [3.239, 3.74, 0.316], [0.0, 3.74, 0.316], [1.619, 0.935, 2.296], [-3.239, 3.74, 2.296], [-1.619, 6.545, 2.296], [3.239, 3.74, 2.296], [0.0, 3.74, 2.296], [-3.239, 5.61, 2.929], [-1.619, 2.805, 2.929], [0.0, 5.61, 2.929], [0.0, 0.0, 2.929], [1.619, 2.805, 2.929], [-3.24, 5.598, 4.912], [-1.62, 2.802, 4.913], [0.004, 5.598, 4.914], [-0.008, -0.001, 4.912], [1.613, 2.81, 4.914], [1.619, 0.935, 5.506], [-3.239, 3.731, 5.539], [-1.617, 6.54, 5.509], [3.234, 3.741, 5.536], [-0.007, 3.734, 5.553], [1.628, 0.94, 7.483], [-1.606, 6.538, 7.487], [3.228, 3.74, 7.524], [-3.24, 3.72, 7.528], [-0.022, 3.721, 7.547], [0.008, -0.001, 8.081], [-3.232, 5.608, 8.085], [1.614, 2.797, 8.133], [-0.006, 5.599, 8.137], [-1.636, 2.789, 8.188], [-6.384, 5.605, 10.054], [-3.198, 5.68, 10.061], [1.625, 2.745, 10.122], [-0.049, 5.627, 10.128], [-1.684, 2.756, 10.196], [-4.825, 6.522, 10.751], [-1.621, 6.579, 10.744], [-0.012, 3.722, 10.691], [3.27, 3.667, 10.725], [-3.279, 3.787, 10.72], [3.704, 2.741, 12.892], [-3.818, 4.56, 12.909], [-0.029, 3.672, 12.995], [1.284, 1.336, 13.778], [-1.392, 5.976, 13.784], [-2.461, 2.264, 13.842], [-5.719, 5.061, 15.685], [-3.292, 6.462, 15.687], [1.845, 3.184, 15.712], [0.49, 5.534, 15.712], [-0.574, 1.787, 15.721], [-1.931, 4.138, 15.719], [1.305, 1.325, 17.964], [3.735, 2.722, 17.828], [-1.399, 6.004, 17.927], [-3.83, 4.603, 17.824], [-2.467, 2.257, 17.914], [-0.038, 3.662, 17.842], [-0.584, 1.784, 20.082], [-5.719, 5.07, 20.081], [-3.285, 6.474, 20.081], [-1.936, 4.128, 20.028], [0.496, 5.532, 20.028], [1.854, 3.191, 20.08], [1.311, 1.331, 22.223], [3.743, 2.733, 22.462], [-1.4, 6.003, 22.112], [-3.835, 4.609, 22.318], [-2.473, 2.256, 22.114], [-0.039, 3.651, 22.317]]}, "structure_relaxed_in_r2scan": {"lattice_angstrom": [[4.858, 2.805, 0.0], [-6.478, 5.61, 0.0], [2.076, -0.11, 40.117]], "species": ["Pt", "Pt", "Pt", "Pt", "Pt", "Pt", "Pt", "Pt", "Pb", "Pb", "Pb", "Zn", "Zn", "O", "O", "O", "Zn", "Zn", "O", "O", "Zn", "Zn", "Zn", "Zn", "Zn", "O", "O", "O", "O", "O", "Zn", "Zn", "Zn", "Zn", "Zn", "Zn", "O", "O", "O", "O", "O", "Zn", "Zn", "Zn", "Zn", "Zn", "O", "O", "O", "O", "O", "Zn", "Zn", "Zn", "Zn", "Zn", "O", "O", "O", "O", "O", "Zn", "Zn", "Zn", "Zn", "Zn", "O", "O", "O", "O", "O", "Zn", "Zn", "Zn", "Zn", "Zn", "O", "O", "O", "O", "O", "Zn", "Zn", "Zn", "Zn", "Zn", "O", "O", "O", "O", "O", "Zn", "Zn", "Zn", "Zn", "Zn", "O", "O", "O", "O", "O", "Pb", "Pb", "Pb", "Pt", "Pt", "Pt", "Pt", "Pt", "Pt", "Pt", "Pt", "Pt", "Pt", "Pb", "Pt", "Pb", "Pt", "Pb", "Pt", "Pt", "Pt", "Pt", "Pt", "Pt", "Pt", "Pb", "Pt", "Pb", "Pt", "Pb"], "cartesian_positions_angstrom": [[-1.584, 5.64, -15.764], [-4.013, 4.238, -15.754], [1.105, 0.951, -15.488], [-0.25, 3.301, -15.474], [2.206, 4.723, -15.483], [3.564, 2.37, -15.463], [-3.339, 5.862, -13.604], [0.17, 5.415, -13.605], [1.657, 2.837, -13.41], [-1.967, 3.513, -13.196], [-1.191, 7.771, -13.194], [0.021, 5.601, -11.027], [-3.244, 5.642, -11.028], [3.247, 3.752, -10.065], [-3.291, 3.788, -10.148], [-1.61, 6.485, -10.15], [-1.635, 2.842, -10.536], [4.876, 2.784, -10.535], [0.016, 3.776, -10.088], [-4.824, 6.55, -10.085], [1.616, 2.809, -10.602], [-3.281, 3.776, -8.179], [-1.614, 6.496, -8.18], [0.004, 3.781, -8.1], [-4.825, 6.535, -8.098], [-1.637, 2.833, -7.535], [4.869, 2.781, -7.535], [1.61, 2.804, -7.5], [-3.222, 5.612, -7.481], [0.006, 5.63, -7.482], [3.241, 3.746, -8.043], [-3.231, 5.61, -5.512], [-1.626, 2.817, -5.54], [0.001, 5.62, -5.512], [0.005, -0.008, -5.54], [1.615, 2.805, -5.509], [1.616, 0.933, -4.913], [-3.235, 3.741, -4.903], [-1.618, 6.551, -4.903], [3.244, 3.746, -4.926], [-0.006, 3.743, -4.913], [1.619, 0.935, -2.929], [-3.239, 3.74, -2.929], [-1.619, 6.545, -2.929], [3.239, 3.74, -2.929], [0.0, 3.74, -2.929], [-3.239, 5.61, -2.296], [-1.619, 2.805, -2.296], [0.0, 5.61, -2.296], [0.0, 0.0, -2.296], [1.619, 2.805, -2.296], [-3.239, 5.61, -0.316], [-1.619, 2.805, -0.316], [0.0, 5.61, -0.316], [0.0, 0.0, -0.316], [1.619, 2.805, -0.316], [1.619, 0.935, 0.316], [-3.239, 3.74, 0.316], [-1.619, 6.545, 0.316], [3.239, 3.74, 0.316], [0.0, 3.74, 0.316], [1.619, 0.935, 2.296], [-3.239, 3.74, 2.296], [-1.619, 6.545, 2.296], [3.239, 3.74, 2.296], [0.0, 3.74, 2.296], [-3.239, 5.61, 2.929], [-1.619, 2.805, 2.929], [0.0, 5.61, 2.929], [0.0, 0.0, 2.929], [1.619, 2.805, 2.929], [-3.239, 5.598, 4.915], [-1.62, 2.802, 4.916], [0.005, 5.598, 4.918], [-0.007, 0.0, 4.915], [1.614, 2.811, 4.917], [1.62, 0.936, 5.5], [-3.238, 3.731, 5.534], [-1.616, 6.54, 5.502], [3.234, 3.741, 5.531], [-0.007, 3.733, 5.545], [1.629, 0.942, 7.481], [-1.605, 6.539, 7.485], [3.23, 3.741, 7.524], [-3.239, 3.722, 7.528], [-0.024, 3.721, 7.544], [0.01, -0.001, 8.07], [-3.231, 5.61, 8.076], [1.612, 2.799, 8.121], [-0.005, 5.597, 8.128], [-1.637, 2.788, 8.187], [-6.378, 5.601, 10.045], [-3.2, 5.689, 10.053], [1.621, 2.747, 10.11], [-0.05, 5.628, 10.118], [-1.688, 2.753, 10.193], [-4.827, 6.526, 10.738], [-1.621, 6.578, 10.731], [-0.015, 3.722, 10.685], [3.272, 3.658, 10.708], [-3.284, 3.794, 10.706], [3.684, 2.762, 12.869], [-3.798, 4.532, 12.888], [-0.032, 3.672, 12.976], [1.291, 1.325, 13.78], [-1.396, 5.985, 13.782], [-2.462, 2.26, 13.845], [-5.718, 5.062, 15.68], [-3.292, 6.463, 15.706], [1.842, 3.179, 15.705], [0.487, 5.534, 15.719], [-0.569, 1.784, 15.733], [-1.927, 4.139, 15.707], [1.302, 1.321, 17.991], [3.732, 2.721, 17.858], [-1.395, 6.013, 17.924], [-3.826, 4.607, 17.84], [-2.469, 2.253, 17.891], [-0.04, 3.658, 17.857], [-0.582, 1.781, 20.097], [-5.72, 5.071, 20.105], [-3.288, 6.475, 20.102], [-1.936, 4.127, 20.01], [0.499, 5.533, 20.009], [1.854, 3.188, 20.096], [1.308, 1.326, 22.271], [3.739, 2.728, 22.485], [-1.398, 6.0, 22.11], [-3.831, 4.604, 22.327], [-2.472, 2.254, 22.106], [-0.04, 3.651, 22.324]]}}], "notes_on_the_results": {"notes": ["the search could add or remove atoms at the chemical potentials given, as if from a reservoir, and the interface energy includes what that gained; had the two crystals been their only source, with pure elements left over, the same cells would give 0.89 J/m², or less if those elements reacted in turn"]}, "run_times": ["structure search with the learned potential PET-MAD, 2 runs (78 to 131 atoms): 268 to 416 s each on 16 vCPUs (Intel Xeon).", "r²SCAN relaxation in our DFT code, 2 runs (78 to 131 atoms): 159 to 195 s each on 16 vCPUs (AMD EPYC).", "r²SCAN single point in our DFT code (78 atoms): 305 s on 16 vCPUs (AMD EPYC).", "r²SCAN single point in our DFT code (131 atoms): 221 s on 16 vCPUs (AMD EPYC)."]}